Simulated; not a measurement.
{"formula": "SnS2", "space_group": "Fd-3m", "property": "point defect", "of": {"defect": "Nd on Sn's site"}, "method": {"name": "HSE06 supercell at one k-point, with the atoms held where r²SCAN left them after a search in PBEsol, and corrected for its size, with the 4f electrons of Nd held in the core, as many as Nd³⁺ has", "program": "VASP 6.6.1, with our DFT code for the band gap and the permittivities, and pydefect 0.10.1 for the correction", "known_error": "This sort of defect wasn't checked systematically, but donors' levels deeper than 0.1 eV were 0.3 eV from measured ones on average, and anion vacancies' 0.5 eV; any level at which the 4f shell of Nd gains or loses an electron is missing, and so is any charge that needs one."}, "notes": ["Charges from +1 to −1 were calculated, in a supercell of 48 atoms whose images lie 10.4 Å apart. There, at one mean-value k-point, away from Γ, VASP relaxed ten defect structures with PBEsol, and then, with r²SCAN, the best at each charge that the defect held. A relaxation stops, often at its first step in the second functional, once it is predicted to gain under 4 meV more in the first or 8 meV in the second, and that gain is counted. One that runs out of steps may have up to 50 meV left. The size correction (after Kumagai and Oba) uses a static permittivity of 12.6.", "VASP then ran HSE06 on four of the defect's structures and on the perfect cell, with the atoms held. Those are the states that were stable in r²SCAN or might become so, and the hybrid hasn't tested any other charge. The valence-band top is the perfect cell's highest level, moved by r²SCAN's step from its k-point to the true top, and the gap of 2.1 eV is HSE06's by our DFT code. These values leave out spin–orbit coupling, which hardly changes the ground state's gap.", "The 4f electrons of Nd are held in the core, so any band edge, level or trapping that they would bring is left out.", "This Nd has no valence electron left to give once the defect's charge is −1, so at +1 the further holes are on the host's atoms. Only the nearest neighbours are listed, so longer bonds may be left out.", "The remaining notes are on the crystal's structure and ground state.", "The gap in r²SCAN is typically 20 to 30% too narrow, by our tests."], "caution": "Some of these results are doubtful; see the notes after them.", "structure": {"origin_choice": 2, "cell": {"a": 10.44}, "sites": [["Sn", "16c", 0, 0, 0], ["S", "32e", 0.2469, 0.2469, 0.2469]], "relaxed_in": "r²SCAN", "starting_structure": "a calculated one from the Materials Project"}, "values": {"host_band_gap_eV": 2.08, "stable_charges": [1, -1], "transition_levels": [{"charges": "+1/-1", "above_valence_band_eV": 0.6, "below_conduction_band_eV": 1.47}]}, "ground_state": {"method": "r²SCAN", "program": "our DFT code", "energy_above_hull_meV_per_atom": 0, "magnetic_order": "none"}, "notes_on_the_results": {"notes": ["As the Fermi level rises through the gap, the defect's charge goes from +1 to −1. (+1/−1) lies 0.60 eV above the valence-band top and 1.47 eV below the conduction-band bottom. It takes more than one electron at once (negative U), and there the charge 0 lies 0.32 eV higher.", "Counting from the valence-band top, the study from r²SCAN's energies, in the same gap, has (+1/−1) at 0.50 eV.", "At a charge of −1, it has 6 S at 2.82 Å, where Sn had 6 S at 2.58 Å. At a charge of +1, it has 6 S at 2.66 to 3.20 Å, where Sn had 6 S at 2.58 Å, and lies 1.2 Å off the site, and 3 S atoms have moved 0.7 to 0.8 Å off their sites, and two S have formed a bond of 2.14 Å.", "Another form of this crystal is 4 meV per atom lower, so this one may be unstable to a distortion that this supercell can't hold."]}, "run_times": {"this_property": ["Our DFT code, HSE06 single point (12 atoms, 3×3×3 k-mesh): 15 s on 16 vCPUs (AMD EPYC).", "Our DFT code, HSE06 single point with band energies (12 atoms, 3×3×3 k-mesh, bands at 1 k-point): 16 s on 16 vCPUs (AMD EPYC).", "Our DFT code, r²SCAN single point with band energies (12 atoms, 4×4×4 k-mesh, bands at 4 k-points): 7 s on 4 vCPUs (Intel Xeon 6975P-C).", "Our DFT code, r²SCAN DFPT Γ-point phonons, permittivity and Born charges with their ground state (12 atoms, 4×4×4 k-mesh, further k-points of its own for the field's response): 62 s on 4 vCPUs (Intel Xeon 6975P-C).", "pydefect, finite-size charge corrections, 17 runs: 2 to 5 s each on 4 vCPUs, summing to 43 s.", "Its runs, timed or not, include those on the perfect crystal, and the semilocal search for the defect's structures."]}}